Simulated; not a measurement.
{"step": "Ti(CH3)Cl3* → Ti(CH3)Cl2* + Cl*", "covered_by": "C2H5*, 8 in the cell, or 5.7 a nm²", "face": "Al₃Ti(110)", "about": "Part of a network of reactions for the thermal atomic layer deposition of Al3Ti on itself. The slab was cut from the crystal at rev-vdW-DF2's lattice (a = 3.833, c = 8.610 Å), and is 8.1 Å thick, with its lowest 57% of atoms held and Al outermost. In rev-vdW-DF2 it had the lowest surface energy of 23 endings of 9 low-index faces that aren't polar, each in its smallest cell, at chemical potentials midway between those of the film's equilibria with its two neighbouring solids. In rev-vdW-DF2's tests of this slab with Cl, CO and an adatom, a finer k-mesh than the energies' moved an energy of adsorption by up to 0.03 eV (1.9%), a wider cell (where the site was the same) by 0.007 eV (0.5%), and more held layers by 0.07 eV (4.5%), where the percentages are of those energies' mean size.", "method": "Plane-wave PAW DFT in our DFT code. rev-vdW-DF2 made the structures and vibrations, from starts that learned potentials proposed, and r²SCAN+rVV10, optB88-vdW and RPBE are single points on those structures. optB88-vdW is close kin to rev-vdW-DF2, so their agreement shows little. RPBE has no dispersion, so it binds large fragments too weakly, to the slab and to each other. A star marks what is adsorbed. Energies are electronic, with no zero-point energy unless they say so. PET-MAD ran with D3 dispersion. The slab is Al66Ti18, with its lowest 48 atoms held, in a cell of 1.40 nm² by 30 Å, with a dipole correction. Its k-mesh is 2×2 shifted for structures and 3×3 shifted for energies, which are extrapolated from a Gaussian smearing of 0.2 eV. Each energy had a search for lower electronic states. rev-vdW-DF2's also tested for a magnet, and the other methods have spin only where it found one. In a bond or a structure the slab's atoms are marked (s) and the layer's (l), and z is from the slab's highest atom under the layer alone. Atoms count as bonded within 1.22 times the sum of their covalent radii plus 0.1 Å, and hollows of different stacking aren't told apart. Wavenumbers are with the slab held still, so by the reduced mass the stretch of a bond to one of its atoms is too low, by up to about half where that atom is much the lighter. The layer is held still too, so the stretch of a heavy atom's bond to one of its light atoms can be several times too low. The layer's copies are spectators, and whatever the equation names is added to them. Every structure has that same count, which stay whole on the slab but are arranged anew, and its energy is taken against the layer alone, as its own search arranged it, which needn't be the lowest way. What is added can squeeze the spectators into the rest of a small cell, which can cost more than on a wide face at this coverage. Only a metal atom that is added, bare or in a complex, may bond to spectators, and not if one of its ligands is their like. Any other bond to one counts as another species, and so as another step. Whether such a layer would form, or last at a process's temperature, isn't tested here. Each reactant and product is at its lowest found, in a cell of its own with the whole layer. But Ti(CH3)Cl3* was sought by landing the free molecule, so a lower form may lie behind a barrier. A path may pass through such a form, and the values still count from the given one.", "the_layer_alone_in_rev-vdW-DF2": {"copies_by_their_bonds": {"C to 1 Al": 8}}, "search": "The learned potential PET-MAD began 18 scans and 40 guesses with the bonds half made, tried tops in 176 further arrangements of the spectators, and refined the lowest. A further search put DFT's top on the clean face among the spectators.", "known_errors": ["Against 15 barriers of small molecules on Ru, Rh, Ir and NiAl, derived from measurements (three are those of functionals that match molecular beams, one of them RPBE), the mean absolute error was 0.41 eV (46% of the mean size) in rev-vdW-DF2, 0.50 (55%) in r²SCAN+rVV10, 0.35 (39%) in optB88-vdW and 0.16 (18%) in RPBE. On average rev-vdW-DF2 put the 7 from the gas 0.56 eV (77%) too low, the 5 splittings on the surface 0.29 eV (31%) too low and the 3 recombinations 0.28 eV (22%) too high. In rev-vdW-DF2, 29 differences between them of over 0.2 eV (0.87 on average) were 58% off, and 86% had the right sign. So rev-vdW-DF2 missed our pass mark (0.2 eV and 25%, with differences under 50% off and 85% right in sign). RPBE met it. Trends between faces are barely tested. No measured case had a halogen, a precursor or a large ligand, or was on Mo or a silicide.", "In all 26 whole reactions that were checked against tabulated enthalpies (of metal halides, carbonyls and RuO₄), all four methods put the way from the gaseous precursor to the film too far uphill, by a mean 1.6 to 1.9 eV a molecule (47% to 57% of the mean size). Their spread doesn't show this error, and how it's shared among the steps is unknown.", "That check is of clean faces. Among spectators only two values were checked, water's binding among O on Ru and CO's barrier to burning among O on Rh (with 0.44 of a layer, against the measured 0.5), and the mean absolute error was 0.18 eV (20% of the mean size) in rev-vdW-DF2, 0.33 (37%) in r²SCAN+rVV10, 0.18 (21%) in optB88-vdW and 0.27 (30%) in RPBE. These are too few for a pass.", "A lower arrangement may exist. A fragment that is no step's reactant has seldom had such a start.", "Of 161 random states and tops on covered faces, a search twice as long from another seed found one lower by over 0.1 eV for 29 (18%), by 1.12 eV at most, and only a higher one for 25. It found one for 1 of the 2 that had none.", "In 14 random cases with no spin in the narrower cells, VASP's r²SCAN+rVV10 gave the saddles' heights over their two ends within 0.008 eV of this program's on average (1.0% of their mean size), and 0.04 eV at worst."], "outcome": "Its barrier is unknown, which doesn't show that the step is slow. At the top that was found, a spectator had reacted or been pushed off, or an atom of the slab had left its site. That may mean that the layer leaves it no room or reacts with it, or only that the search failed.", "notes": ["Ti(CH3)Cl3* is bound differently on the clean face (Ti to 4 Al and 1 Ti; C to 1 Al; Cl to 1 Al (×3)), so the two faces' values are of unlike states."], "notes_on_the_results": {"doubts": ["In rev-vdW-DF2 1 of 6 starts of Ti(CH3)Cl3* didn't stay as they were. The lowest of those moved an atom of the surface by 1.9 Å, 0.54 eV above the given state."]}, "run_times": ["a search for a fragment's layers with the learned potential PET-MAD (182 atoms): 11,547 s on 16 vCPUs (AMD EPYC).", "anneals by molecular dynamics, and relaxations with a learned potential, and not DFT (140 atoms): 46 s on one shared H100.", "relaxations with a learned potential, and not DFT (140 atoms): 2 s on one shared H100.", "rev-vdW-DF2 relaxation of a slab in our DFT code, 4 runs (140 atoms): 235 to 263 s each on 16 vCPUs (AMD EPYC).", "rev-vdW-DF2 single point on a slab in our DFT code, with a search for lower electronic states, 3 runs (140 atoms): 42 to 373 s each on 16 vCPUs (AMD EPYC, Intel Xeon).", "a search for a fragment's poses with the learned potential PET-MAD (92 atoms): 869 s on 16 vCPUs (Intel Xeon).", "a search for a step's saddles with the learned potential PET-MAD, 3 runs (92 to 148 atoms): 1,381 to 6,667 s each on 16 vCPUs (AMD EPYC, Intel Xeon).", "a search for a fragment's poses among spectators with the learned potential PET-MAD (148 atoms): 1,067 s on 16 vCPUs (AMD EPYC).", "rev-vdW-DF2 search for a saddle and its ends in our DFT code, with the learned potential PET-MAD choosing the steps (148 atoms): 6,698 s on 16 vCPUs (Intel Xeon).", "r²SCAN+rVV10 single point on a slab in our DFT code, with a search for lower electronic states (140 atoms): 210 s on 16 vCPUs (Intel Xeon).", "optB88-vdW single point on a slab in our DFT code, with a search for lower electronic states (140 atoms): 65 s on 16 vCPUs (Intel Xeon).", "RPBE single point on a slab in our DFT code, with a search for lower electronic states (140 atoms): 79 s on 16 vCPUs (Intel Xeon).", "rev-vdW-DF2 single point on a slab in our DFT code, with a search for lower electronic states (148 atoms): 300 s on 32 vCPUs (Intel Xeon).", "r²SCAN+rVV10 single point on a slab in our DFT code, with a search for lower electronic states (148 atoms): 2,390 s on 32 vCPUs (Intel Xeon).", "optB88-vdW single point on a slab in our DFT code, with a search for lower electronic states (148 atoms): 275 s on 32 vCPUs (Intel Xeon).", "RPBE single point on a slab in our DFT code, with a search for lower electronic states (148 atoms): 262 s on 32 vCPUs (Intel Xeon).", "rev-vdW-DF2 force constants of an adsorbate by finite differences in our DFT code, 2 runs (148 atoms): 1,189 to 1,195 s each on 16 vCPUs (Intel Xeon)."]}